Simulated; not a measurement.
{"step": "HCHO* → HCO* + H*", "covered_by": "CH2CHCHCH2*, 2 in the cell, or 2.0 a nm²", "face": "Ru(0001)", "about": "Part of a network of reactions for the thermal atomic layer deposition of Ru on itself. The slab was cut from the crystal at rev-vdW-DF2's lattice (a = 2.711, c = 4.276 Å), and is 6.4 Å thick, with its lowest 50% of atoms held. In rev-vdW-DF2's tests of this slab with Cl, CO and an adatom, a finer k-mesh than the energies' moved an energy of adsorption by up to 0.01 eV (0.5%), a wider cell (where the site was the same) by 0.01 eV (0.6%), and more held layers by 0.07 eV (3.3%), where the percentages are of those energies' mean size.", "method": "Plane-wave PAW DFT in our DFT code. rev-vdW-DF2 made the structures and vibrations, from starts that learned potentials proposed, and r²SCAN+rVV10, optB88-vdW and RPBE are single points on those structures. optB88-vdW is close kin to rev-vdW-DF2, so their agreement shows little. RPBE has no dispersion, so it binds large fragments too weakly, to the slab and to each other. A star marks what is adsorbed. Energies are electronic, with no zero-point energy unless they say so. PET-MAD ran with D3 dispersion. The slab is Ru64, with its lowest 32 atoms held, in a cell of 1.02 nm² by 22.5 Å, with a dipole correction. Its k-mesh is 2×2 shifted for structures and 3×3 shifted for energies, which are extrapolated from a Gaussian smearing of 0.2 eV. Each energy had a search for lower electronic states. rev-vdW-DF2's also tested for a magnet, and the other methods have spin only where it found one. In a bond or a structure the slab's atoms are marked (s) and the layer's (l), and z is from the slab's highest atom under the layer alone. Atoms count as bonded within 1.22 times the sum of their covalent radii plus 0.1 Å, and hollows of different stacking aren't told apart. Wavenumbers are with the slab held still, so by the reduced mass the stretch of a bond to one of its atoms is too low, by up to about half where that atom is much the lighter. The layer is held still too, so the stretch of a heavy atom's bond to one of its light atoms can be several times too low. The layer's copies are spectators, and whatever the equation names is added to them. Every structure has that same count, which stay whole on the slab but are arranged anew, and its energy is taken against the layer alone, as its own search arranged it, which needn't be the lowest way. What is added can squeeze the spectators into the rest of a small cell, which can cost more than on a wide face at this coverage. Only a metal atom that is added, bare or in a complex, may bond to spectators, and not if one of its ligands is their like. Any other bond to one counts as another species, and so as another step. Whether such a layer would form, or last at a process's temperature, isn't tested here. Each reactant and product is at its lowest found, in a cell of its own with the whole layer.", "the_layer_alone_in_rev-vdW-DF2": {"copies_by_their_bonds": {"C to 1 Ru (×2); C to 2 Ru; C to 3 Ru": 2}}, "search": "The learned potential PET-MAD began 18 scans and 40 guesses with the bonds half made, tried tops in 64 further arrangements of the spectators, and refined the lowest. DFT tried 3 of its lowest paths, and a lower one may exist. Moves between sites, of the spectators too, are taken to be faster than the step.", "known_errors": ["Against 15 barriers of small molecules on Ru, Rh, Ir and NiAl, derived from measurements (three are those of functionals that match molecular beams, one of them RPBE), the mean absolute error was 0.41 eV (46% of the mean size) in rev-vdW-DF2, 0.50 (55%) in r²SCAN+rVV10, 0.35 (39%) in optB88-vdW and 0.16 (18%) in RPBE. On average rev-vdW-DF2 put the 7 from the gas 0.56 eV (77%) too low, the 5 splittings on the surface 0.29 eV (31%) too low and the 3 recombinations 0.28 eV (22%) too high. In rev-vdW-DF2, 29 differences between them of over 0.2 eV (0.87 on average) were 58% off, and 86% had the right sign. So rev-vdW-DF2 missed our pass mark (0.2 eV and 25%, with differences under 50% off and 85% right in sign). RPBE met it. Trends between faces are barely tested. No measured case had a halogen, a precursor or a large ligand, or was on Mo or a silicide.", "That check is of clean faces. Among spectators only two values were checked, water's binding among O on Ru and CO's barrier to burning among O on Rh (with 0.44 of a layer, against the measured 0.5), and the mean absolute error was 0.18 eV (20% of the mean size) in rev-vdW-DF2, 0.33 (37%) in r²SCAN+rVV10, 0.18 (21%) in optB88-vdW and 0.27 (30%) in RPBE. These are too few for a pass.", "A lower arrangement may exist. A fragment that is no step's reactant has seldom had such a start.", "Of 161 random states and tops on covered faces, a search twice as long from another seed found one lower by over 0.1 eV for 29 (18%), by 1.12 eV at most, and only a higher one for 25. It found one for 1 of the 2 that had none.", "In 14 random cases with no spin in the narrower cells, VASP's r²SCAN+rVV10 gave the saddles' heights over their two ends within 0.008 eV of this program's on average (1.0% of their mean size), and 0.04 eV at worst."], "outcome": "The top is a saddle that was converged on DFT's forces, with a negative curvature along its mode. DFT relaxations from its two sides gave the structures before and after it. Those could stop at 0.05 eV/Å, so either may be a shelf and no true minimum.", "top_above_the_reactants_eV": {"covered": {"rev-vdW-DF2": 0.22, "r²SCAN+rVV10": 0.15, "optB88-vdW": 0.3, "RPBE": 0.25, "range": "0.15 eV, 65% of their mean size (0.15 eV without RPBE)"}, "clean": {"rev-vdW-DF2": 0.13, "r²SCAN+rVV10": 0.1, "optB88-vdW": 0.21, "RPBE": 0.14}}, "top_above_the_free_molecule_eV": {"covered": {"rev-vdW-DF2": -1.27, "r²SCAN+rVV10": -1.56, "optB88-vdW": -1.17, "RPBE": -0.32, "range": "1.24 eV, 115% of their mean size (0.39 eV without RPBE)", "signs": "agree"}, "clean": {"rev-vdW-DF2": -1.27, "r²SCAN+rVV10": -1.51, "optB88-vdW": -1.15, "RPBE": -0.45}}, "top_above_the_products_eV": {"covered": {"rev-vdW-DF2": 0.54, "r²SCAN+rVV10": 0.48, "optB88-vdW": 0.63, "RPBE": 0.64, "range": "0.16 eV, 28% of their mean size (0.15 eV without RPBE)"}}, "reaction_energy_eV": {"covered": {"rev-vdW-DF2": -0.32, "r²SCAN+rVV10": -0.33, "optB88-vdW": -0.33, "RPBE": -0.39, "range": "0.07 eV, 20% of their mean size (0.01 eV without RPBE)", "signs": "agree"}}, "rise_of_the_top_from_the_clean_face_eV": {"rev-vdW-DF2": -0.01, "r²SCAN+rVV10": -0.06, "optB88-vdW": -0.02, "RPBE": 0.13, "range": "0.19 eV, of values near zero (0.05 eV without RPBE)", "signs": "differ, but only by RPBE's"}, "rates": {"about": "By transition-state theory, at kT/h over the highest in free energy of the top and the two sides, with no tunnelling, diffusion or count of equivalent paths. Where two fragments meet, a constant is per site, and is to be multiplied by both coverages. The adsorbate's atoms vibrate harmonically on a rigid slab, with imaginary modes and those under 50 cm⁻¹ raised to that, which understates the entropy of what is loosely bound. They leave out the layer's own vibrations and the entropy of its arrangements.", "°C": [200, 300, 400], "forward": {"rev-vdW-DF2_zero_point_change_to_the_top_eV": -0.14, "rev-vdW-DF2_prefactor_over_the_top_at_300_°C_per_s": "9.4e+12", "log10_rate_constant_per_s": {"rev-vdW-DF2": [12.0, 12.2, 12.4], "r²SCAN+rVV10": [12.8, 12.9, 12.9], "optB88-vdW": [11.2, 11.5, 11.8], "RPBE": [11.7, 12.0, 12.2], "range": [1.6, 1.4, 1.1], "range_without_RPBE": [1.6, 1.4, 1.1]}}, "backward": {"rev-vdW-DF2_zero_point_change_to_the_top_eV": -0.04, "rev-vdW-DF2_prefactor_over_the_top_at_300_°C_per_s": "4.6e+12", "log10_rate_constant_per_s": {"rev-vdW-DF2": [7.3, 8.3, 8.9], "r²SCAN+rVV10": [8.0, 8.8, 9.4], "optB88-vdW": [6.4, 7.5, 8.3], "RPBE": [6.2, 7.4, 8.2], "range": [1.8, 1.4, 1.2], "range_without_RPBE": [1.6, 1.3, 1.1]}}, "from_the_gas": {"about": "Of an ideal gas that is trapped at every collision, and then either leaves or takes this step, on 15 sites a nm². It assumes a free way to where the path begins, which may be a ready hole in the layer, so the real chance may be orders of magnitude lower.", "collisions_per_site_and_s_at_10_Pa": [15000.0, 13000.0, 12000.0], "log10_chance_per_collision_if_the_way_in_is_free": {"rev-vdW-DF2": [0.0, 0.0, 0.0], "r²SCAN+rVV10": [0.0, 0.0, 0.0], "optB88-vdW": [0.0, 0.0, 0.0], "RPBE": [-0.2, -0.5, -0.9], "range": [0.2, 0.5, 0.9], "range_without_RPBE": [0.0, 0.0, 0.0]}}}, "in_rev-vdW-DF2": {"apart": {"HCHO*": "C to 2 Ru; H to 1 Ru; O to 1 Ru", "HCO*": "C to 2 Ru; O to 1 Ru", "H*": "H to 3 Ru"}, "along_the_path": {"before": {"eV_against_the_top_on_the_structures_mesh": -0.18, "parting_C1–H2_Å": 1.14, "bonded": "C to 3 Ru; O to 1 Ru"}, "top": {"eV_against_the_top_on_the_structures_mesh": 0.0, "parting_C1–H2_Å": 1.51, "bonded": "C to 3 Ru; H to 1 Ru (×2); O to 1 Ru"}, "after": {"eV_against_the_top_on_the_structures_mesh": -0.64, "parting_C1–H2_Å": 3.04, "bonded": "C to 3 Ru; H to 3 Ru; H to 1 Ru; O to 1 Ru"}}, "at_the_top": {"bonds_to_the_slab_Å": {"C1–Ru(s)": [2.08, 2.18, 2.24], "H2–Ru(s)": [1.7], "H3–Ru(s)": [1.97], "O4–Ru(s)": [2.15]}, "own_bonds_Å": {"C1–H3": 1.18, "C1–O4": 1.3}, "bader_charge_e": -0.7, "bader_charges_e": {"C1": 0.4, "H2": -0.06, "H3": 0.0, "O4": -1.04}, "work_function_eV": {"the_layer_alone": 3.98, "with_it": 4.08}, "wavenumbers_cm-1": "751i 169 232 292 344 453 596 885 1151 1239 1740 2133", "to_the_nearest_spectators_Å": ["O4–H(l) 2.29", "O4–H(l) 2.50"], "structure_Å": "C1 0.00 0.00 1.46; H2 -1.36 -0.62 1.72; H3 -0.17 1.10 1.85; O4 0.94 -0.65 2.08; Ru(s) -1.33 -0.73 0.03; Ru(s) 1.43 -0.72 -0.02; Ru(s) 0.06 1.67 -0.03; H(l) 2.08 1.28 2.57; H(l) 2.85 -2.16 2.62"}}, "doubts": ["The barrier to getting through the layer from the gas has no estimate here, and may be what limits this step.", "Some of these results are doubtful; see the notes after them."], "notes_on_the_results": {"doubts": ["In rev-vdW-DF2 1 of 5 starts of HCO* didn't stay as they were. The lowest of those became CO* + H*, 0.80 eV below the given state, which may be short-lived."]}, "run_times": ["a search for a fragment's layers with the learned potential PET-MAD (124 atoms): 1,649 s on 16 vCPUs (AMD EPYC).", "anneals by molecular dynamics, and relaxations with a learned potential, and not DFT (84 atoms): 85 s on one shared H100.", "relaxations with a learned potential, and not DFT (84 atoms): 1 s on one shared H100.", "rev-vdW-DF2 relaxation of a slab in our DFT code, 4 runs (84 atoms): 66 to 121 s each on 16 vCPUs (AMD EPYC).", "rev-vdW-DF2 single point on a slab in our DFT code, with a search for lower electronic states, 4 runs (84 to 88 atoms): 41 to 842 s each on 16 vCPUs (AMD EPYC, Intel Xeon).", "a search for a fragment's poses with the learned potential PET-MAD (68 atoms): 86 s on 16 vCPUs (AMD EPYC).", "a search for a step's saddles with the learned potential PET-MAD, 2 runs (68 to 88 atoms): 425 to 492 s each on 16 vCPUs (AMD EPYC).", "a search for a fragment's poses among spectators with the learned potential PET-MAD (88 atoms): 223 s on 16 vCPUs (AMD EPYC).", "rev-vdW-DF2 search for a saddle and its ends in our DFT code, with the learned potential PET-MAD choosing the steps (88 atoms): 809 s on 16 vCPUs (Intel Xeon).", "r²SCAN+rVV10 single point on a slab in our DFT code, with a search for lower electronic states, 2 runs (84 to 88 atoms): 269 to 284 s each on 16 vCPUs (Intel Xeon).", "optB88-vdW single point on a slab in our DFT code, with a search for lower electronic states, 2 runs (84 to 88 atoms): 76 to 107 s each on 16 vCPUs (AMD EPYC, Intel Xeon).", "RPBE single point on a slab in our DFT code, with a search for lower electronic states, 2 runs (84 to 88 atoms): 56 to 71 s each on 16 vCPUs (Intel Xeon).", "rev-vdW-DF2 force constants of an adsorbate by finite differences in our DFT code (88 atoms): 264 s on 16 vCPUs (AMD EPYC)."]}